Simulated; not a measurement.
{"formula": "SrTaF7", "space_group": "P2_1/m", "property": "point defect", "of": {"defect": "interstitial H"}, "method": {"name": "HSE06 supercell at one k-point, with the atoms held where r²SCAN left them after a search in PBEsol, and corrected for its size", "program": "VASP 6.6.1, with our DFT code for the band gap and the permittivities, and pydefect 0.10.1 for the correction", "known_error": "Hydrogen's levels were 0.09 eV from measured ones on average in eight semiconductors, though in wide gaps it came out deep where a shallow state is also seen."}, "notes": ["Charges from +1 to −3 were calculated, in a supercell of 72 atoms whose images lie 9.9 Å apart. There, at one mean-value k-point, away from Γ, VASP relaxed 16 defect structures with PBEsol, and then, with r²SCAN, the best at each charge that the defect held. A relaxation stops, often at its first step in the second functional, once it is predicted to gain under 4 meV more in the first or 8 meV in the second, and that gain is counted. One that runs out of steps may have up to 50 meV left. The size correction (after Kumagai and Oba) uses a static permittivity of 7.7 to 8.6 by axis.", "Only its likeliest places were calculated, so a lower one may have been missed.", "The remaining notes are on the crystal's structure and ground state.", "The gap of a halide in r²SCAN is typically 25 to 35% too narrow, by our tests."], "caution": "Some of these results are doubtful; see the notes after them.", "values": {"stable_charges": null, "transition_levels": null}, "structure": {"cell": {"a": 4.875, "b": 7.218, "c": 6.718, "beta": 94.29}, "sites": [["Sr", "2e", 0.031, 0.25, 0.3169], ["Ta", "2e", 0.4644, 0.25, 0.7817], ["F", "2e", 0.1671, 0.25, 0.9542], ["F", "2e", 0.5837, 0.25, 0.5053], ["F", "2e", 0.649, 0.25, 0.0514], ["F", "4f", 0.1923, 0.0758, 0.6412], ["F", "4f", 0.3239, 0.5264, 0.2155]], "relaxed_in": "r²SCAN", "starting_structure": "a calculated one from the Materials Project"}, "ground_state": {"method": "r²SCAN", "program": "our DFT code", "energy_above_hull_meV_per_atom": 0, "magnetic_order": "none"}, "notes_on_the_results": {"notes": ["VASP then ran HSE06 on three of the defect's structures and on the perfect cell, with the atoms held. Those are the states that were stable in r²SCAN or might become so, and the hybrid hasn't tested any other charge. The valence-band top is the perfect cell's highest level, moved by r²SCAN's step from its k-point to the true top, and the gap of 7.8 eV is HSE06's by our DFT code. These values leave out spin–orbit coupling, which narrows the ground state's gap by 0.04 eV.", "Its levels in HSE06 aren't settled, since not every run finished soundly.", "Counting from the valence-band top, the study from r²SCAN's energies, in the same gap, has (+1/−1) at 5.90 eV.", "These further numbers aren't settled. By HSE06's own states, at +1 and −1, (+1/−1) lies 1.85 eV below the conduction-band bottom."]}, "run_times": {"this_property": ["Our DFT code, r²SCAN single point (18 atoms, 40 k-points): 8 s on 4 vCPUs (AMD EPYC).", "Our DFT code, HSE06 single point with band energies (18 atoms, 24 k-points, bands at 2 k-points): 48 s on 16 vCPUs (AMD EPYC).", "Our DFT code, r²SCAN single point with band energies (18 atoms, 72 k-points, bands at 4 k-points): 11 s on 4 vCPUs (AMD EPYC).", "Our DFT code, r²SCAN DFPT Γ-point phonons, permittivity and Born charges with their ground state (18 atoms, 40 k-points, further k-points of its own for the field's response): 30 s on 16 vCPUs (AMD EPYC).", "pydefect, finite-size charge corrections, 18 runs: 2 to 3 s each on 4 vCPUs, summing to 46 s.", "Its runs, timed or not, include those on the perfect crystal, and the semilocal search for the defect's structures."]}}